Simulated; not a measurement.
{"formula": "Sb2Se2S", "space_group": "R-3m", "property": "a calculation that gave no result", "of": {"calculation": "a search for hops corrected in HSE06", "settings": {"ion": "S", "by": "vacancy", "directions": 1}}, "method": {"name": "a search for hops corrected in HSE06, for the crystal as relaxed in r²SCAN+rVV10", "program": "dft"}, "notes": ["The remaining notes are on the crystal's structure and ground state.", "With spin–orbit coupling a gap in r²SCAN+rVV10 is usually too narrow, so it needn't be nearer the real one than the gap without."], "caution": "The crystal's structure or ground state is in some doubt; see the notes after the results.", "structure": {"cell": {"a": 3.984, "c": 28.56}, "sites": [["Sb", "6c", 0, 0, 0.395], ["Se", "6c", 0, 0, 0.2169], ["S", "3a", 0, 0, 0]], "relaxed_in": "r²SCAN+rVV10", "starting_structure": "a calculated one from the Alexandria database"}, "ground_state": {"method": "r²SCAN+rVV10", "program": "dft", "energy_above_hull_meV_per_atom": 24, "magnetic_order": "none"}, "notes_on_the_results": {"notes": ["No barrier is given for S by vacancies, since HSE06's vacancy wasn't reached in 10 steps. The search ran in the learned potential PET-MAD, in a supercell of 80 atoms that repeats every 13.2 Å, with the crystal's lattice held. The vacancy is made by removing S²⁻, against a uniform background charge. The crystal's gap is too narrow to tell whether the vacancy keeps that charge, or passes some of it to the bands. The lattice is r²SCAN+rVV10's, and HSE06's own could give another barrier. Nothing is added to HSE06 for the dispersion forces that the ground state's method has. r²SCAN+rVV10 by the DFT code ran first, and put the saddle that seems to limit the path at 0.99 eV, with no correction for the cell's size. That isn't HSE06's value. Energies are counted from the vacancy's lowest form, and the potential's values, in the same supercell, are in brackets. Those values and all of the potential's other figures below come from structures that the potential relaxed and DFT didn't. The hop calculated in HSE06 is one of 3.98 Å along a, with its saddle at 0.83 eV (1.24). DFT's steps broke off before they had settled the lowest vacancy, so that energy is only the last step's, and is no result. The potential's own energies, on structures that it relaxed and DFT didn't, give 1.24 eV in this supercell. Taken as they stand, DFT's give a path in the ab plane at 0.83 eV. That figure comes from a run that broke down, so it is no result. In the supercell the potential has 1.24 eV for the saddle that limits its own easiest path, and on the same structures, with no atom moved, a second potential, PET-OMat, has 1.35 eV.", "The remaining notes are on the crystal's structure and ground state.", "Learned potentials relaxed some other structures of this formula and put them higher, and DFT didn't calculate them, so one may still be lower.", "In r²SCAN+rVV10, a gap as narrow as this crystal's is often half the real one, or less."]}, "run_times": {"this_calculation": ["HSE06 single point (5 atoms, 100 k-points): 9 s on 16 vCPUs (AMD EPYC).", "HSE06 single point, 21 runs (79 atoms, 4 k-points, charged cell): 95 s to 2.5 min each on 32 vCPUs (AMD EPYC), summing to 45 min.", "The learned potential PET-MAD, relaxations and nudged elastic bands for a vacancy's hops, then single points of the smaller cell in PET-OMat (79 atoms, at least 1 path, minima and saddles relaxed again with 319 atoms): 3.0 min on 16 vCPUs (AMD EPYC).", "The learned potential PET-MAD, finite-difference Hessian to precondition DFT's steps, 2 runs (79 atoms): 64 to 65 s each on 4 vCPUs (AMD EPYC).", "r²SCAN+rVV10 single point, 5 runs (79 atoms, 4 k-points, charged cell): 28 to 32 s each on 16 vCPUs (AMD EPYC), summing to 2.5 min.", "Together these used 26 vCPU-hours."]}}